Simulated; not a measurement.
{"formula": "TaNi4Au", "space_group": "F-43m", "property": "relaxed structure and formation energy", "method": {"name": "r²SCAN", "program": "our DFT code", "known_error": "On alloys and other crystals with few anions or none in our tests, it missed measured formation enthalpies by 0.05 eV per atom and volumes by 1.5% on average. Its competing phases and elements may have used one too. Put on one zero, their energies agreed within 0.13 meV per atom in nine of ten, but about one magnetic run in fifty ended in another state."}, "notes": ["A learned potential took the relaxation's first steps, and DFT finished it. No distortion of lower symmetry was looked for, except any that an order of spins or orbitals brings, so the crystal may be unstable against one.", "The values with spin–orbit coupling rest on a further run, with no atom moved. All the others leave it out. In our tests on six compounds, our DFT code and VASP differed by 0.01 eV per atom on average in the coupling's effect on the formation energy.", "The hull is built from a list of measured and predicted phases of these elements, in the same method. Most of those were relaxed by a learned potential and then loosely by DFT, which in a few left the potential's cell as it was.", "In our tests the cohesive energies of 22 transition metals missed by 0.4 eV per atom on average, and a compound carries its elements' errors in proportion.", "The states at the Fermi level are averaged over about 0.1 eV.", "The formation energy is relative to bcc Ta, ferromagnetic fcc Ni and fcc Au.", "Our list of phases has no other structure of this formula, so none was compared."], "values": {"formation_energy_eV_per_atom": -0.237, "energy_above_hull_meV_per_atom": 0, "cohesive_energy_eV_per_atom": 5.24, "band_gap_eV": 0.0, "states_at_fermi_level_per_eV_per_atom": 0.66, "unenhanced_sommerfeld_coefficient_mJ_per_K2_per_mol_of_atoms": 1.57, "density_g_per_cm3": 13.72, "volume_Å3_per_atom": 12.36, "magnetic_order": "none", "formation_energy_with_spin_orbit_eV_per_atom": -0.247, "band_gap_with_spin_orbit_eV": 0.0, "states_at_fermi_level_with_spin_orbit_per_eV_per_atom": 0.66, "dimensions_of_bonding": 3, "is_polar": false, "nearest_neighbours_Å": {"Ni–Ni": 2.36, "Ni–Au": 2.76, "Ta–Ni": 2.76}, "neighbours": {"Ta": "12 Ni at 2.76 Å and 4 Au at 2.89 Å", "Ni": "6 Ni at 2.36 Å, 3 Ta at 2.76 Å and 3 Au at 2.76 Å [icosahedron]", "Au": "12 Ni at 2.76 Å and 4 Ta at 2.89 Å"}, "lowest_mixture_of_other_formulas": [{"formula": "TaNi3", "space_group": "I4/mmm", "share_of_atoms": 0.667, "formation_energy_eV_per_atom": -0.341, "structure_is_from": "the Materials Project"}, {"formula": "Au", "share_of_atoms": 0.167}, {"formula": "Ni", "share_of_atoms": 0.167}], "energy_above_that_mixture_meV_per_atom": -9}, "structure": {"cell": {"a": 6.669}, "sites": [["Ta", "4a", 0, 0, 0], ["Ni", "16e", 0.6251, 0.6251, 0.6251], ["Au", "4c", 0.25, 0.25, 0.25]], "relaxed_in": "r²SCAN", "before_relaxation": {"source": "a calculated one from the Alexandria database", "space_group": "F-43m", "cell": {"a": 6.745}, "sites": [["Ta", "4a", 0, 0, 0], ["Ni", "16e", 0.6251, 0.6251, 0.6251], ["Au", "4c", 0.25, 0.25, 0.25]]}}, "notes_on_the_results": {"notes": ["The relaxed crystal is itself among the listed phases, one from Alexandria.", "No lower state came from starting with parallel or opposed spins. The first, coarse run had moments, which died in the relaxation."]}, "run_times": {"relaxation_and_ground_state": ["The learned potential PET-OMat, first guess at the structure, which DFT may not use (6 atoms): 8 s on 4 vCPUs (AMD EPYC).", "Our DFT code, r²SCAN single point, 12 runs: from 6 s (6 atoms, 5×5×5 k-mesh, spin-polarised) to 52 s (12 atoms, 216 k-points, spin-polarised, light settings) on 4 vCPUs (AMD EPYC), summing to 4.1 min.", "Our DFT code, r²SCAN relaxation, 2 runs (6 atoms, 8×8×8 k-mesh, spin-polarised, 5 steps): 22 s each on 4 vCPUs (AMD EPYC).", "Our DFT code, r²SCAN single point with band energies (6 atoms, 9×9×9 k-mesh, bands at 108 k-points): 18 s on 4 vCPUs (AMD EPYC).", "Our DFT code, r²SCAN single point with density of states (6 atoms, 6×6×6 k-mesh, 12×12×12 k-mesh for the density of states): 9 s on 4 vCPUs (AMD EPYC).", "Our DFT code, r²SCAN+SOC single point with density of states (6 atoms, 6×6×6 k-mesh, 12×12×12 k-mesh for the density of states): 10 s on 16 vCPUs (AMD EPYC).", "Together these used 24 vCPU-minutes."]}}